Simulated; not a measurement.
{"formula": "VTeO4", "space_group": "P2_1/c", "property": "Bader charges", "method": {"name": "r²SCAN+U+rVV10 (U = 1 eV on V), with Bader's analysis of the density", "program": "our DFT code", "known_error": "In our tests on over 100 crystals, our DFT code's and VASP's mean charges of an element differed by 0.01 e in the median, and by about 0.3 e at most, in perchlorates, where our DFT code's match a calculation with all the electrons."}, "notes": ["Sites are numbered by element in the order of the structure's list, and are given only where an element's atoms differ by 0.05 e or more.", "A Bader charge is not an oxidation state: in a salt it's usually smaller, and in an alloy it also counts how the atoms share the space.", "Our own script averages the atoms' charges, and gives any maximum of the density on a bond between two like atoms of a non-metal or metalloid to those atoms.", "The values leave out spin–orbit coupling.", "The remaining notes are on the crystal's structure and ground state.", "A real form can lie above another if it is made at high pressure or temperature. DFT can also misrank two forms, as r²SCAN puts rutile above anatase, and hcp Co above bcc.", "r²SCAN+U+rVV10 can choose the wrong magnetic order, or give one to a crystal that really has none.", "A U can give moments to a compound with one d electron that really has none, as it does the metal SrVO₃, and VO₂, whose ions really pair."], "caution": "The crystal's structure or ground state is in some doubt; see the notes after the results.", "values": {"mean_charges_e": {"V": 2.15, "Te": 2.44, "O": -1.15}, "charges_of_unlike_sites_e": {"O1": -0.97, "O2": -1.18, "O3": -1.24, "O4": -1.21}, "mean_basin_volumes_Å3": {"V": 7.5, "Te": 16.5, "O": 13.4}}, "structure": {"cell": {"a": 4.27, "b": 13.406, "c": 5.423, "beta": 91.14}, "sites": [["V", "4e", 0.1684, 0.1597, 0.1642], ["Te", "4e", 0.4538, 0.6096, 0.8558], ["O", "4e", 0.2118, 0.6638, 0.3266], ["O", "4e", 0.2465, 0.0797, 0.8762], ["O", "4e", 0.2939, 0.2223, 0.4835], ["O", "4e", 0.3169, 0.0466, 0.3704]], "relaxed_in": "r²SCAN+U+rVV10 (U = 1 eV on V)", "starting_structure": "a measured one from the Crystallography Open Database"}, "ground_state": {"method": "r²SCAN+U+rVV10", "program": "our DFT code", "energy_above_hull_meV_per_atom": 15, "magnetic_order": "ferromagnetic", "kind_of_order_is_decided_in_this_method": false}, "notes_on_the_results": {"notes": ["The remaining notes are on the crystal's structure and ground state.", "The crystal lies 15 meV per atom above another structure of this formula, one from the Materials Project in space group P2_1/c too but with its atoms arranged differently.", "The magnetic order is undecided, since the lowest states are too close to rank with confidence.", "The gap depends on the order: in r²SCAN+U+rVV10 and on the same k-points, another state, with opposed spins and no net moment, has a gap that is 0.13 eV wider."]}, "run_times": {"this_property": ["Our DFT code, r²SCAN+U+rVV10 single point with Bader charges (24 atoms, 180 k-points, spin-polarised): 60 s on 16 vCPUs (AMD EPYC)."]}}